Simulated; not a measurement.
{"formula": "K3SmGa3B12S12I", "space_group": "P6_322", "property": "relaxed structure and formation energy", "method": {"name": "r²SCAN", "program": "our DFT code", "known_error": "On compounds of trivalent lanthanides with 4f in the core in our tests, it missed measured volumes by 1.5% and five formation enthalpies by 0.1 eV per atom on average. Its competing phases and elements may have used any of our builds. Put on one zero, their energies agreed within 0.13 meV per atom in nine of ten, but about one magnetic run in fifty ended in another state."}, "notes": ["A learned potential took the relaxation's first steps, and DFT finished it. No distortion of lower symmetry was looked for, except any that an order of spins or orbitals brings, so the crystal may be unstable against one.", "The values with spin–orbit coupling rest on a further run, with no atom moved. All the others leave it out.", "The hull is built from a list of measured and predicted phases of these elements, in the same method. Most of those were relaxed by a learned potential and then loosely by DFT, which in a few left the potential's cell as it was.", "A label such as B1 counts that element's sites, in the structure's order.", "Our list of phases has no other structure of this formula, so none was compared.", "Sm is calculated as trivalent, with its 4f electrons held in the core, so their moment and levels are left out. Its PAW file is pslibrary's, regenerated with an added f projector that was set by agreement with VASP.", "Holding 4f in the core leaves false steps in formation energy from one lanthanide to the next. The energy above the hull mostly cancels these steps. A frozen 4f shell overstates the lanthanides' contraction. In our r²SCAN tests against measured cells, insulators' volumes were typically 2% too large with Pr or Nd and 1 to 2% too small with Dy to Tm, against 0.5% too large with Y, La or Lu. Sm's empty 4f level may really lie below the conduction band, and narrow the gap.", "The gap in r²SCAN is usually too narrow, unless a real 4f level lies inside it.", "Its values with spin–orbit coupling are our DFT code's without it, plus the changes that VASP finds in r²SCAN, since our DFT code can't add it with our PAW files that hold 4f electrons in the core."], "structure": {"cell": {"a": 12.94, "c": 9.311}, "sites": [["K", "6g", 0.782, 0, 0], ["Sm", "2c", "1/3", "2/3", 0.25], ["Ga", "6g", 0.4601, 0, 0], ["B", "12i", 0.2047, 0.5365, 0.7842], ["B", "12i", 0.2527, 0.5889, 0.6064], ["S", "12i", 0.0671, 0.3936, 0.8212], ["S", "12i", 0.1589, 0.5072, 0.447], ["I", "2b", 0, 0, 0.25]], "relaxed_in": "r²SCAN", "before_relaxation": {"source": "a measured one from the Crystallography Open Database", "space_group": "P6_322", "cell": {"a": 12.921, "c": 9.318}, "sites": [["K", "6g", 0.7851, 0, 0], ["Sm", "2c", "1/3", "2/3", 0.25], ["Ga", "6g", 0.4618, 0, 0], ["B", "12i", 0.2034, 0.5358, 0.7832], ["B", "12i", 0.2504, 0.5879, 0.6062], ["S", "12i", 0.0645, 0.393, 0.8205], ["S", "12i", 0.1592, 0.5067, 0.4459], ["I", "2b", 0, 0, 0.25]]}}, "values": {"formation_energy_eV_per_atom": -0.936, "energy_above_hull_meV_per_atom": 0, "band_gap_eV": 2.78, "gap_is_direct": true, "least_direct_gap_eV": 2.78, "density_g_per_cm3": 2.75, "volume_Å3_per_atom": 21.1, "magnetic_order_without_4f_moments": "none", "formation_energy_with_spin_orbit_eV_per_atom": -0.934, "band_gap_with_spin_orbit_eV": 2.77, "least_direct_gap_with_spin_orbit_eV": 2.77, "dimensions_of_bonding": 3, "is_polar": false, "nearest_neighbours_Å": {"B–B": 1.76, "B–S": 1.85, "Ga–S": 2.24, "Sm–S": 2.84, "K–S": 3.28, "K–I": 3.66}, "neighbours": {"K": "4 S (2 at 3.28 and 2 at 3.59 Å) and 2 I at 3.66 Å [2 more S at 4.02 Å]", "Sm": "6 S at 2.84 Å [SmS₆ octahedron, angles 83 to 102°]", "Ga": "4 S (2 at 2.24 and 2 at 2.35 Å) [GaS₄ tetrahedron, angles 104 to 117°]", "B1 and B2": "5 B at 1.76 to 1.82 Å and 1 S at 1.85 to 1.87 Å", "S1": "1 B at 1.85 Å, 1 Ga at 2.24 Å (B–S–Ga 97°) and 1 K at 3.59 Å", "S2": "1 B at 1.87 Å, 1 Ga at 2.35 Å (B–S–Ga 96°), 1 Sm at 2.84 Å and 1 K at 3.28 Å", "I": "6 K at 3.66 Å"}, "lowest_mixture_of_other_formulas": [{"formula": "K4B9S9", "space_group": "P-1", "share_of_atoms": 0.344, "formation_energy_eV_per_atom": -0.864, "structure_is_by_analogy": true}, {"formula": "B6S", "space_group": "Pmna", "share_of_atoms": 0.263, "formation_energy_eV_per_atom": -0.312, "structure_is_from": "our own calculations"}, {"formula": "Ga2S3", "space_group": "Cc", "share_of_atoms": 0.208, "formation_energy_eV_per_atom": -0.813, "structure_is_from": "the Materials Project"}, {"formula": "Sm3GaS6", "space_group": "Cmc2_1", "share_of_atoms": 0.104, "formation_energy_eV_per_atom": -2.023, "structure_is_by_analogy": true}, {"formula": "KI", "space_group": "Fm-3m", "share_of_atoms": 0.062, "formation_energy_eV_per_atom": -1.71, "structure_is_from": "the Materials Project"}, {"formula": "BS", "space_group": "C2/m", "share_of_atoms": 0.019, "formation_energy_eV_per_atom": -0.479, "structure_is_from": "our own calculations"}], "energy_above_that_mixture_meV_per_atom": -61}, "measured": ["Measured at an unlisted temperature: a = 12.921 Å and c = 9.318 Å (Guo et al., Chemical Communications, 2009; COD 7104623). The relaxed volume is 0.2% larger. In the measured cell, the relaxed fractional coordinates put every atom within 0.04 Å of its measured place.", "Measured: optical gap 2.35 eV (diffuse reflectance).", "Measured: volume 21.05 Å³/atom (293 K, diffraction)."], "notes_on_the_results": {"notes": ["Through its 6 S, Sm shares corners with 6 Ga. Through its 4 S, Ga shares corners with 2 Sm. That count leaves out K, B and I.", "The formation energy is relative to bcc K, rhombohedral Sm, α-Ga, α-rhombohedral B, orthorhombic S₈ and solid I₂.", "The relaxed crystal is itself among the listed phases, one from the Materials Project, and the Materials Project or the COD lists a sample in its space group.", "No moments survive from a start with parallel spins.", "The band gap is direct, at Γ.", "In VASP's r²SCAN, the gap with spin–orbit coupling is 2.78 eV, against 2.79 eV without it."]}, "run_times": {"relaxation_and_ground_state": ["The learned potential PET-OMat, first guess at the structure, which DFT may not use (64 atoms): 14 s on 4 vCPUs (Intel Xeon).", "Our DFT code, r²SCAN single point, 2 runs (64 atoms): 21 s (12 k-points, spin-polarised) and 68 s (36 k-points) on 16 vCPUs.", "Our DFT code, r²SCAN relaxation (64 atoms, 12 k-points, 6 steps): 22 s on 16 vCPUs (AMD EPYC).", "Our DFT code, r²SCAN single point with band energies, 2 runs (64 atoms, 12 k-points): 23 s (bands at 3 k-points) and 58 s (bands at 28 k-points) on 16 vCPUs."]}}